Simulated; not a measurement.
{"formula": "YNiCuSn", "space_group": "F-43m", "property": "optical response and colour of a metal", "method": {"name": "r²SCAN", "program": "dft", "known_error": "In our tests on 21 metals, its reflectance near 633 nm missed the measured one by 4 percentage points in the median, but by 19 to 28 in copper, TiN and AuAl₂, and in an earlier test by 38 in VN."}, "notes": ["The spectrum is that of independent particles, without local fields or spin–orbit coupling. The free electrons' damping isn't calculated, but taken as 0.1 eV. The transitions between bands are smeared by 0.1 eV, and their lifetimes, which would smooth peaks and dips, are left out.", "A reflectance is a flat surface's at normal incidence, and the colour is that of its mirror reflection in daylight. They and ε are means over polarisations. The film is free-standing and has that mean ε, and the sunlight is AM1.5G. The sphere is far smaller than the wavelength, and a value for a range is a mean over photon energy.", "r²SCAN puts the filled d bands of Cu too high, so any transitions from them begin too low, in a true metal by some tenths of an eV.", "The lowest plasmon is taken as the first energy at which ε₁ rises through zero with an ε₂ under 2, or under 5 if that zero is sharp. The strongest peak of energy loss can lie far higher. Over 8 eV ε₁ often grazes zero, so the plasmon can be many eV wide, and another zero could have counted. Its energy hasn't been tested against measurement."], "values": {"unscreened_plasma_energy_of_free_electrons_eV": 3.8, "lowest_plasmon_eV": 14.35, "interband_onset_eV": null, "reflectance_percent": {"450 nm": 44, "550 nm": 48, "633 nm": 60, "650 nm": 60}, "permittivity_at_633_nm": {"ε1": -5.3, "ε2": 22}, "interband_ε2": {"0.5 eV": 21, "0.75 eV": 25, "1 eV": 30, "1.25 eV": 26, "1.5 eV": 32, "2 eV": 20, "3 eV": 11, "5 eV": 11}, "plasmonic_quality_−ε1/ε2_at_633_nm": 0.25, "colour_CIELAB": {"L*": 77, "a*": 6, "b*": 7, "C*": 9}, "sunlight_absorbed_by_an_opaque_piece_percent": 46, "daylight_through_a_10_nm_film_percent": 29, "absorption_of_a_small_sphere_in_water_um2_per_um3": {"400 to 700 nm": 17, "700 to 1350 nm": 4.2}, "mean_interband_ε2_from_800_to_2500_nm": 28}, "structure": {"cell": {"a": 6.51}, "sites": [["Y", "4a", 0, 0, 0], ["Ni", "4c", 0.25, 0.25, 0.25], ["Cu", "4d", 0.75, 0.75, 0.75], ["Sn", "4b", 0.5, 0.5, 0.5]], "relaxed_in": "r²SCAN", "starting_structure": "a calculated one from the Open Quantum Materials Database"}, "ground_state": {"method": "r²SCAN", "program": "dft", "energy_above_hull_meV_per_atom": 122, "magnetic_order": "none"}, "notes_on_the_results": {"notes": ["The mean ε₁ first rises through zero at 0.55 eV, but with an ε₂ of 35 that is too damped to count as a plasmon. The lowest zero that is sharp, or has little loss, is the plasmon at 14.35 eV.", "Up to 8 eV, the mean ε₂ of the transitions between bands has local peaks of 30 at 1.0 eV, 33 at 1.6 eV and 15 at 3.9 eV. It is already over 1 at 0.3 eV, the lowest energy that is looked at, so no onset is given. A clear window, in which it stays under 1 just above the plasmon, is looked for only where the plasmon lies under 5 eV.", "Between 0.5 and 5 eV, a small sphere of it in water absorbs with its most prominent peak at 3.13 eV, where its cross-section for each volume is 26 μm² per μm³ and ε is 1.7 + 10i. By 5 eV that cross-section has risen further, to 46. The sphere's plasmon needs ε₁ near −3.5 and a small ε₂."]}, "run_times": {"this_property": ["r²SCAN single point with independent-particle optics (4 atoms, 1,024 k-points, 64 bands, k·p interpolation between the k-points): 24 s on 4 vCPUs (AMD EPYC)."]}}